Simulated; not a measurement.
{"property": "core-level binding energies and their shifts (XPS)", "surface": "bare Mo(110)", "species": "SiH2(NHtBu)2 (bis(tert-butylamino)silane), after a reaction on the surface. It is split into C8H21N2Si (bonded to the surface's Mo) and H (bonded to the surface's Mo). Within the adsorbate 1 Si–H bond opened.", "structure_from": "r²SCAN+rVV10 in our DFT code relaxed it, after a search with a learned potential. That search was for the whole adsorbate and met this product on the way, so other products may lie lower, and the barrier to it wasn't calculated. In that functional it lies at -4.02 eV from the clean slab and the free adsorbate.", "series": ["Core levels of the products of the adsorption of the disubstituted silanes, SiH2X2, on bare Mo(110), changing the group X", "Core levels of the products of the adsorption of SiH2(NHtBu)2 on the close-packed faces of bare metals, changing the metal", "Core levels of the products of the adsorption of SiH2(NHtBu)2 on the metals, nitrides and oxides that meet in selective deposition, changing the surface"], "slab": "The slab was cut from the bulk crystal, with 4 atomic layers. The lowest 2 are held at the bulk's places. Its pattern was then repeated in a wider cell. Here its cell has 88 Mo, Si, 22 H, 8 C and 2 N in all, on 1.54 nm², which makes 0.65 of the added species per nm².", "definition": "A binding energy is the energy that takes one electron out of that atom's core shell, with the other electrons relaxed and the nuclei held, as in the main line of an X-ray photoelectron spectrum (XPS). It counts from the Fermi level. For a shift from a gas, the clean face's work function is added. A shift is this line less the other, so that a positive one is a higher binding energy. Its initial-state part is the change in the depth of the shell's Kohn–Sham level without a hole, and its final-state part is the rest, which is negative where the hole is better screened. Satellites, multiplets and vibrations are left out.", "method": "Plane-wave PAW DFT in VASP 6.6.1, in r²SCAN, RPBE and PBEsol, all on that one structure, with a cutoff of 450 eV, real-space projectors, Gaussian smearing of 0.15 eV, a shifted 3×3 mesh, and the Coulomb kernel cut off across the vacuum. The PAW files are Mo_sv, Si_GW, H, C and N_GW. Each energy is the difference of two self-consistent total energies, with and without the hole (ΔSCF). The hole is spherical and has no spin, and the rest of the core is frozen. The runs have no spin. The electron goes to the Fermi level. Our own classical correction, for a charge and its mirror image with the calculated dipole, takes out the repulsion of the hole's periodic images. Charges are Bader's, from critic2, and count the hole's own. They're only a rough guide to a shift, since a hole makes its atom's basin swell, and the border between two atoms of one element moves easily. So a species' gain of Bader electrons overstates what the hole draws from the slab, most of all where its atom is bonded to the surface. A bond here is a distance within about 0.4 Å of the sum of two covalent radii. For H that is 0.3 Å, so a line's fragment may be named without an H that bridges to the surface.", "scale": "The calculation gives only differences, so each functional is made to match one measured line of each element, which no shift depends on: Si 2p3/2 at 107.1 eV in SiH4 gas (our estimate from the 107.3 eV that Ozaki et al., 2016 give for Si 2p, which we take for the doublet's centre); N 1s at 405.52 eV in NH3 gas (as given by Jana and Herbert, 2023); C 1s at 290.84 eV in CH4 gas (as given by Wang and Chong, 2025); Mo 3d5/2 at 227.9 eV from the Fermi level in molybdenum (as given by the X-Ray Data Booklet).", "known_errors": "Our lab check was on faces of metals, clean and with atoms or small molecules. r²SCAN missed 19 measured shifts of the substrate's own top atoms by 0.07 eV on average, or 20% of their mean size (RPBE by 0.06 eV and PBEsol by 0.06 eV), and by 0.1 at most, and had the right sign in 15 of the 15 of 0.2 eV or more. It missed 34 binding energies by 0.20 eV on average, or 0.05% (RPBE by 0.26 eV and PBEsol by 0.27 eV), and by 0.7 at most. In a change of those from one species or surface to another it missed by 0.29 eV, or 23% of the changes' mean size. That met our own marks. It had no case like this one, with such a species on this sort of substrate, so these values' errors may be larger. On the molecules by which we chose the PAW files, r²SCAN's shifts differed on average from those of all-electron PySCF, whose whole core relaxes, by 0.18 eV for Si (7%; 6 molecules; 0.11 eV in the final-state part alone), 0.04 eV for N (1%; 8 molecules; 0.02 eV in the final-state part alone), 0.05 eV for C (1%; 10 molecules; 0.03 eV in the final-state part alone) and 0.17 eV for Mo (3%; 4 molecules; 0.04 eV in the final-state part alone). In tests on Al, Cu or Ru, a line moved by 0.02 eV on average and 0.07 at most with the holes twice as far apart, at the same coverage (6 holes, in PBEsol); by 0.01 eV on average and 0.02 at most with a finer k-mesh (6 holes, in PBEsol); by 0.04 eV on average and 0.14 at most with a cutoff of 600 eV and exact projectors (6 holes, in r²SCAN). At the top of a tall species the holes' distance moved one by 0.11 eV. No thicker slab of a metal was tested. No shift of a surface species from a free molecule was checked against measurements, and such a one also has the error of the face's vacuum level. The lines are for this coverage, and include the field of the species in the other cells. In three PBEsol tests outside metals, a quarter of the coverage moved a line by 0.14 to 0.37 eV, or 14 to 27% of the species' change to the vacuum level. A line also depends on its structure: bonds 0.02 Å shorter moved one molecule's Hf 4f by 0.22 eV.", "substrate": {"about": "Its own lines are of a hole in a supercell of 64 atoms of the bulk crystal, at the slab's calculated lattice. The scales' crystals have lattices of their own, so even a pure metal's line can differ a little from the one that sets its scale.", "binding_energy_eV": {"Mo 3d5/2": {"r²SCAN": 227.9, "RPBE": 227.9, "PBEsol": 227.9}}, "clean_face's_work_function_eV": {"r²SCAN": 4.63, "RPBE": 4.45, "PBEsol": 4.74}, "work_function_with_the_species_in_r²SCAN_eV": 3.47}, "lines": [{"line": "Si 2p3/2", "atom": "Si1", "which_is": "Si in C8H21N2Si, bonded to H and 2 N, and to 4 Mo of the surface", "atoms_like_it_with_itself": 1, "bond_lengths_ang": {"H": [1.67], "N": [1.8, 1.81], "surface Mo": [2.46, 2.51, 2.84, 2.86]}, "height_over_the_clean_face's_outermost_heavy_atom_ang": 1.9, "binding_energy_eV": {"r²SCAN": 100.2, "RPBE": 100.21, "PBEsol": 100.24}, "shifts": [{"from": "free SiH2(NHtBu)2's Si bonded to 2 H and 2 N", "eV": {"r²SCAN": -1.44, "RPBE": -1.51, "PBEsol": -1.23}, "initial-state_part_in_r²SCAN_eV": 1.68, "final-state_part_in_r²SCAN_eV": -3.12}], "in_r²SCAN": {"bader_charge_without_and_with_the_hole_e": [1.67, 0.97], "species'_gain_of_bader_electrons_with_the_hole": 1.1, "correction_for_the_hole's_images_already_included_eV": 0.0}}, {"line": "N 1s", "atom": "N2", "which_is": "N in C8H21N2Si, bonded to H, C and Si, and to Mo of the surface", "atoms_like_it_with_itself": 2, "bond_lengths_ang": {"H": [1.02], "C": [1.5], "Si": [1.8], "surface Mo": [2.53]}, "height_over_the_clean_face's_outermost_heavy_atom_ang": 2.6, "binding_energy_eV": {"r²SCAN": 398.6, "RPBE": 398.61, "PBEsol": 398.7}, "shifts": [{"from": "free SiH2(NHtBu)2's N bonded to H, C and Si", "eV": {"r²SCAN": -0.32, "RPBE": -0.43, "PBEsol": -0.23}, "initial-state_part_in_r²SCAN_eV": 2.34, "final-state_part_in_r²SCAN_eV": -2.66}], "in_r²SCAN": {"bader_charge_without_and_with_the_hole_e": [-1.5, -1.38], "species'_gain_of_bader_electrons_with_the_hole": 0.66, "range_of_the_like_atoms'_initial-state_shifts_from_this_one_eV": [0.0, 0.06], "correction_for_the_hole's_images_already_included_eV": -0.01}}, {"line": "C 1s", "atom": "C3", "which_is": "C in C8H21N2Si, bonded to N and 3 C", "atoms_like_it_with_itself": 2, "bond_lengths_ang": {"N": [1.5], "C": [1.52, 1.53, 1.53]}, "height_over_the_clean_face's_outermost_heavy_atom_ang": 3.6, "binding_energy_eV": {"r²SCAN": 286.33, "RPBE": 286.31, "PBEsol": 286.36}, "shifts": [{"from": "free SiH2(NHtBu)2's C bonded to N and 3 C", "eV": {"r²SCAN": -0.44, "RPBE": -0.57, "PBEsol": -0.41}, "initial-state_part_in_r²SCAN_eV": 1.47, "final-state_part_in_r²SCAN_eV": -1.91}], "in_r²SCAN": {"bader_charge_without_and_with_the_hole_e": [0.38, -0.7], "species'_gain_of_bader_electrons_with_the_hole": 0.54, "range_of_the_like_atoms'_initial-state_shifts_from_this_one_eV": [0.0, 0.05], "correction_for_the_hole's_images_already_included_eV": -0.05}}, {"line": "C 1s", "atom": "C4", "which_is": "C in C8H21N2Si, bonded to 3 H and C", "atoms_like_it_with_itself": 6, "bond_lengths_ang": {"H": [1.09, 1.09, 1.1], "C": [1.52]}, "height_over_the_clean_face's_outermost_heavy_atom_ang": 3.3, "binding_energy_eV": {"r²SCAN": 284.65, "RPBE": 284.66, "PBEsol": 284.59}, "shifts": [{"from": "free SiH2(NHtBu)2's C bonded to 3 H and C", "eV": {"r²SCAN": -0.88, "RPBE": -1.01, "PBEsol": -0.85}, "initial-state_part_in_r²SCAN_eV": 1.37, "final-state_part_in_r²SCAN_eV": -2.25}], "in_r²SCAN": {"bader_charge_without_and_with_the_hole_e": [0.0, -1.12], "species'_gain_of_bader_electrons_with_the_hole": 0.48, "range_of_the_like_atoms'_initial-state_shifts_from_this_one_eV": [-0.14, 0.12], "correction_for_the_hole's_images_already_included_eV": -0.03}}, {"line": "Mo 3d5/2", "atom": "Mo5", "which_is": "surface Mo bonded to 10 Mo, and to N and Si of the species", "atoms_like_it_with_itself": 2, "bond_lengths_ang": {"Mo": "2.69 to 3.24", "species N": [2.53], "species Si": [2.86]}, "height_over_the_clean_face's_outermost_heavy_atom_ang": 0.2, "binding_energy_eV": {"r²SCAN": 227.85, "RPBE": 227.82, "PBEsol": 227.83}, "shifts": [{"from": "the substrate's own line", "eV": {"r²SCAN": -0.05, "RPBE": -0.08, "PBEsol": -0.07}, "initial-state_part_in_r²SCAN_eV": 0.12, "final-state_part_in_r²SCAN_eV": -0.17}], "in_r²SCAN": {"bader_charge_without_and_with_the_hole_e": [0.21, -0.23], "correction_for_the_hole's_images_already_included_eV": 0.0}}, {"line": "Mo 3d5/2", "atom": "Mo6", "which_is": "surface Mo bonded to H and 10 Mo", "atoms_like_it_with_itself": 2, "bond_lengths_ang": {"H": [1.94], "Mo": "2.66 to 3.16"}, "height_over_the_clean_face's_outermost_heavy_atom_ang": 0.0, "binding_energy_eV": {"r²SCAN": 227.72, "RPBE": 227.7, "PBEsol": 227.7}, "shifts": [{"from": "the substrate's own line", "eV": {"r²SCAN": -0.18, "RPBE": -0.19, "PBEsol": -0.19}, "initial-state_part_in_r²SCAN_eV": -0.08, "final-state_part_in_r²SCAN_eV": -0.1}], "in_r²SCAN": {"bader_charge_without_and_with_the_hole_e": [0.09, -0.35], "correction_for_the_hole's_images_already_included_eV": 0.0}}, {"line": "Mo 3d5/2", "atom": "Mo7", "which_is": "surface Mo bonded to H and 10 Mo, and to Si of the species", "atoms_like_it_with_itself": 2, "bond_lengths_ang": {"H": [1.83], "Mo": "2.65 to 3.22", "species Si": [2.51]}, "height_over_the_clean_face's_outermost_heavy_atom_ang": 0.0, "binding_energy_eV": {"r²SCAN": 227.52, "RPBE": 227.53, "PBEsol": 227.52}, "shifts": [{"from": "the substrate's own line", "eV": {"r²SCAN": -0.38, "RPBE": -0.37, "PBEsol": -0.38}, "initial-state_part_in_r²SCAN_eV": -0.33, "final-state_part_in_r²SCAN_eV": -0.05}], "in_r²SCAN": {"bader_charge_without_and_with_the_hole_e": [0.1, -0.39], "correction_for_the_hole's_images_already_included_eV": 0.0}}], "agreement_of_the_functionals": {"shifts_whose_sign_they_agree_on": 6, "shifts_whose_sign_they_disagree_on": 0, "other_shifts_within_0.1_eV_of_zero_in_one_or_more": 1, "their_mean_span": "0.12 eV, or 23% of the shifts' mean size"}, "clean_face's_top_atoms'_binding_energies_in_r²SCAN_eV": ["Mo bonded to 10 Mo, 0.0 Å deep: 227.71", "Mo bonded to 14 Mo, 2.1 Å deep: 228.03"], "structure": {"about": "In Å, with z along the outward normal. The atoms with lines are numbered, and the rest of the species and the slab's nearest atoms follow.", "cell_ang": [[12.963, 0.0, 0.0], [-6.1, 11.862, 0.0], [0.0, 0.0, 23.0]], "atoms": ["Si1 0.00 0.00 0.00", "N2 1.12 1.20 0.74", "C3 0.93 2.28 1.77", "C4 -0.24 3.20 1.43", "Mo5 1.55 1.68 -1.71", "Mo6 3.84 -0.50 -1.84", "Mo7 -1.20 1.11 -1.90", "H -1.26 1.09 -0.07", "C -2.12 -3.19 1.78", "C -0.88 -2.31 1.70", "C 0.33 -3.15 1.30", "C -0.61 -1.69 3.07", "N -1.14 -1.21 0.72", "H -1.97 -3.99 2.50", "H -3.00 -2.61 2.08", "H -2.35 -3.64 0.81", "H 1.21 -2.54 1.10", "H 0.56 -3.86 2.09", "H 0.09 -3.76 0.41", "H -0.51 -2.48 3.83", "H -1.42 -1.03 3.37", "H 0.32 -1.12 3.06", "H -2.02 -0.77 0.99", "C 0.66 1.63 3.13", "C 2.22 3.09 1.84", "H -0.04 3.72 0.48", "H -1.19 2.67 1.35", "H -0.33 3.97 2.19", "H -0.28 1.09 3.12", "H 1.47 0.94 3.40", "H 0.60 2.40 3.91", "H 2.43 3.57 0.87", "H 3.08 2.45 2.08", "H 2.14 3.87 2.60", "H 2.02 0.76 0.91", "H 2.71 -1.66 -0.78", "Mo 0.72 -3.78 -1.83", "Mo -0.76 3.82 -1.85", "Mo 1.16 -1.08 -1.88", "Mo -1.56 -1.65 -1.70", "Mo -2.32 2.20 -4.04", "Mo 2.65 0.56 -3.98", "Mo -0.01 0.01 -4.02", "Mo 4.95 -1.59 -4.00", "Mo 6.48 0.02 -1.86", "Mo 4.19 2.18 -1.86", "Mo 1.90 4.34 -1.87", "Mo -3.86 0.55 -1.86", "Mo 0.36 2.71 -3.98", "Mo 3.41 -3.23 -1.88", "Mo -1.94 -4.32 -1.87", "Mo -2.67 -0.52 -3.99", "Mo 5.32 1.10 -4.00", "Mo 3.02 3.24 -3.99", "Mo -3.46 3.27 -1.90", "Mo 6.10 -2.67 -1.86", "Mo 2.30 -2.17 -4.04", "Mo 0.36 -6.46 -1.87", "Mo -4.20 -2.13 -1.86"]}, "run_times": ["the ground state of a slab in VASP, in PBEsol and then RPBE and then r²SCAN (121 atoms): 9,384 s on 16 vCPUs (AMD EPYC).", "a core hole of a slab in VASP, in PBEsol and then RPBE and then r²SCAN, 7 runs (121 atoms): 5,519 to 11,551 s each on 16 vCPUs (AMD EPYC)."]}